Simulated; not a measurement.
{"formula": "Sc2AgAu3", "space_group": "P4mm", "property": "relaxed structure and formation energy", "method": {"name": "r²SCAN", "program": "our DFT code", "known_error": "On alloys and other crystals with few anions or none in our tests, it missed measured formation enthalpies by 0.05 eV per atom and volumes by 1.5% on average. Its competing phases and elements may have used any of our builds. Put on one zero, their energies agreed within 0.13 meV per atom in nine of ten, but about one magnetic run in fifty ended in another state."}, "notes": ["A learned potential took the relaxation's first steps, and DFT finished it. No distortion of lower symmetry was looked for, except any that an order of spins or orbitals brings, so the crystal may be unstable against one.", "The values with spin–orbit coupling rest on a further run, with no atom moved. All the others leave it out. In our tests on six compounds, our DFT code and VASP differed by 0.01 eV per atom on average in the coupling's effect on the formation energy.", "The hull is built from a list of measured and predicted phases of these elements, in the same method. Most of those were relaxed by a learned potential and then loosely by DFT, which in a few left the potential's cell as it was.", "In our tests the cohesive energies of 22 transition metals missed by 0.4 eV per atom on average, and a compound carries its elements' errors in proportion.", "The states at the Fermi level are averaged over about 0.1 eV.", "A label such as Sc1 counts that element's sites, in the structure's order.", "The formation energy is relative to hcp Sc (ferromagnetic in r²SCAN, unlike the real metal; the moments lower that metal by about 40 meV per Sc atom), fcc Ag and fcc Au.", "Our list of phases has no other structure of this formula, so none was compared."], "structure": {"cell": {"a": 3.542, "c": 8.785}, "sites": [["Sc", "1a", 0, 0, 0], ["Sc", "1b", 0.5, 0.5, 0.4907], ["Ag", "1a", 0, 0, 0.6667], ["Au", "1a", 0, 0, 0.3397], ["Au", "1b", 0.5, 0.5, 0.1588], ["Au", "1b", 0.5, 0.5, 0.8309]], "relaxed_in": "r²SCAN", "before_relaxation": {"source": "a calculated one from the Open Quantum Materials Database", "space_group": "P4mm", "cell": {"a": 3.556, "c": 8.857}, "sites": [["Sc", "1a", 0, 0, 0], ["Sc", "1b", 0.5, 0.5, 0.4921], ["Ag", "1a", 0, 0, 0.6658], ["Au", "1a", 0, 0, 0.3396], ["Au", "1b", 0.5, 0.5, 0.1597], ["Au", "1b", 0.5, 0.5, 0.8324]]}}, "values": {"formation_energy_eV_per_atom": -0.749, "energy_above_hull_meV_per_atom": 0, "cohesive_energy_eV_per_atom": 4.28, "band_gap_eV": 0.0, "states_at_fermi_level_per_eV_per_atom": 0.32, "unenhanced_sommerfeld_coefficient_mJ_per_K2_per_mol_of_atoms": 0.76, "density_g_per_cm3": 11.89, "volume_Å3_per_atom": 18.37, "magnetic_order": "none", "formation_energy_with_spin_orbit_eV_per_atom": -0.767, "band_gap_with_spin_orbit_eV": 0.0, "states_at_fermi_level_with_spin_orbit_per_eV_per_atom": 0.32, "dimensions_of_bonding": 3, "is_polar": true, "nearest_neighbours_Å": {"Sc–Au": 2.83, "Ag–Au": 2.87, "Au–Au": 2.88}, "neighbours": {"Sc1": "9 Au (4 at 2.87, 4 at 2.91 and 1 at 2.98 Å), 1 Ag at 2.93 Å and 4 Sc at 3.54 Å", "Sc2": "6 Au (4 at 2.83, 1 at 2.92 and 1 at 2.99 Å), 4 Ag at 2.94 Å and 4 Sc at 3.54 Å", "Ag": "5 Au (1 at 2.87 and 4 at 2.89 Å) and 5 Sc (1 at 2.93 and 4 at 2.94 Å)", "Au1": "5 Sc (4 at 2.83 and 1 at 2.98 Å), 1 Ag at 2.87 Å and 4 Au at 2.97 Å", "Au2": "5 Sc (4 at 2.87 and 1 at 2.92 Å) and 5 Au (1 at 2.88 and 4 at 2.97 Å)", "Au3": "1 Au at 2.88 Å, 4 Ag at 2.89 Å and 5 Sc (4 at 2.91 and 1 at 2.99 Å)"}, "shortest_distances_of_other_pairs_Å": {"Ag–Ag": 3.54}, "lowest_mixture_of_other_formulas": [{"formula": "ScAu2", "space_group": "I4/mmm", "share_of_atoms": 0.5, "formation_energy_eV_per_atom": -0.874, "structure_is_from": "the Materials Project"}, {"formula": "ScAgAu", "space_group": "I4mm", "share_of_atoms": 0.5, "formation_energy_eV_per_atom": -0.616, "structure_is_from": "OQMD"}], "energy_above_that_mixture_meV_per_atom": -4}, "notes_on_the_results": {"notes": ["The relaxed crystal is itself among the listed phases, one from OQMD.", "No lower state came from starting with parallel spins."]}, "run_times": {"relaxation_and_ground_state": ["The learned potential PET-MAD, first guess at the structure, which DFT may not use (6 atoms): 13 s on 4 vCPUs (AMD EPYC).", "Our DFT code, r²SCAN single point, 5 runs (6 atoms): from 9 s (294 k-points, light settings) to 17 s (784 k-points) on 4 vCPUs (AMD EPYC), summing to 62 s.", "Our DFT code, r²SCAN relaxation (6 atoms, 384 k-points, 5 steps): 18 s on 4 vCPUs (AMD EPYC).", "Our DFT code, r²SCAN single point with band energies (6 atoms, 384 k-points, bands at 205 k-points): 21 s on 4 vCPUs (AMD EPYC).", "Our DFT code, r²SCAN single point with density of states (6 atoms, 216 k-points, 1,728-point k-mesh for the density of states): 21 s on 4 vCPUs (AMD EPYC).", "Our DFT code, r²SCAN+SOC single point with density of states (6 atoms, 216 k-points, 1,728-point k-mesh for the density of states): 22 s on 16 vCPUs (AMD EPYC).", "Together these used 15 vCPU-minutes."]}}